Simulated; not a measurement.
{"formula": "Cu2CdGeSe2S2", "space_group": "Fmm2", "property": "point defect", "of": {"defect": "Ni on Cu's site"}, "method": {"name": "DD-RSH-CAM supercell at one k-point, with the atoms held where r²SCAN left them after a search in PBEsol, and corrected for its size", "program": "VASP 6.6.1, with our DFT code for the band gap and the permittivities, and pydefect 0.10.1 for the correction", "known_error": "Only four levels of V to Ni in semiconductors were checked, which were 0.5 eV from measured ones on average and up to 1.2."}, "notes": ["Those differ slightly, which adds to the error of any difference between the runs, and can by itself fail a check.", "Charges from +3 to −1 were calculated, in a supercell of 48 atoms whose images lie 10.4 Å apart. There, at one mean-value k-point, away from Γ, VASP relaxed 21 defect structures with PBEsol, and then, with r²SCAN, the best at each charge that the defect held. A relaxation stops, often at its first step in the second functional, once it is predicted to gain under 4 meV more in the first or 8 meV in the second, and that gain is counted. One that runs out of steps may have up to 50 meV left. The size correction (after Kumagai and Oba) uses a static permittivity of 11.3 to 11.8 by axis, from our DFT code's perturbation theory with r²SCAN. That functional gives this crystal a direct gap of only 0.48 eV, so the permittivity is a rough one, from a coarse k-mesh that avoids the points of high symmetry.", "Where Ni has a partly filled d or f shell, its levels are less sure, since its structures and spins come from semilocal functionals, and a hybrid too can misplace such a shell.", "Only the nearest neighbours are listed, so longer bonds may be left out.", "The remaining notes are on the crystal's structure and ground state.", "r²SCAN puts Cu's and Ag's filled d levels too high, so such a compound's gap is typically 0.6 to 1.1 eV too narrow, and can close."], "caution": "Some of these results are doubtful; see the notes after them.", "values": {"host_band_gap_eV": 1.6}, "structure": {"cell": {"a": 7.944, "b": 7.976, "c": 10.792}, "sites": [["Cu", "8b", 0.25, 0.25, 0], ["Cd", "4a", 0, 0, 0.228], ["Ge", "4a", 0, 0, 0.7329], ["Se", "8c", 0, 0.2324, 0.8714], ["S", "8d", 0.2248, 0, 0.6024]], "relaxed_in": "r²SCAN", "starting_structure": "a calculated one from the Open Quantum Materials Database"}, "ground_state": {"method": "r²SCAN", "program": "our DFT code", "energy_above_hull_meV_per_atom": 16, "magnetic_order": "none"}, "notes_on_the_results": {"notes": ["VASP then ran DD-RSH-CAM on four of the defect's structures and on the perfect cell, with the atoms held. Those are the states that were stable in r²SCAN or might become so, with any other spin that lay lowest in PBEsol but that neither of the two could hold, and the hybrid hasn't tested any other charge. The valence-band top is the perfect cell's highest level, moved by r²SCAN's step from its k-point to the true top, and the gap of 1.6 eV is DD-RSH-CAM's by our DFT code. DD-RSH-CAM's share of exact exchange falls from 100% at short range to 10% at long range, which is the inverse of the crystal's electronic permittivity, and is half way between at 0.4 Å. In our tests DD-RSH-CAM gives Cu₂O its measured gap, but makes those of CuCl, CuBr and CuI 0.5 to 0.8 eV too wide.", "A charge of +3 isn't counted, since its last carriers are probably the band's own, which only so small a cell holds near the defect.", "As the Fermi level rises through the gap, the defect's charge seems to go from +3 to +1, then 0. (+3/+1) isn't settled: at a charge of +2, a further electron may well be held like the one before it, but this method can't show by how much. Whatever that state's energy, the charges +3 and +1 cross 0.60 eV above the valence-band top and 1.00 eV below the conduction-band bottom. The charge of +1 may not be stable at all, since the state at a charge of +2 may lie lower. (+1/0) isn't settled: at a charge of 0, a further electron may well be held like the one before it, but this method can't show by how much. It isn't known whether the defect can turn negative.", "Counting from the valence-band top, the study from r²SCAN's energies, in HSE06's gap of 1.2 eV, has (+1/0) at 0.69 eV. That puts (+1/0) 0.52 eV below HSE06's conduction-band bottom.", "At a charge of +1, with two unpaired electrons and 94% of the atoms' spin on one Ni, it has 2 S at 2.27 Å and 2 Se at 2.42 Å, where Cu had 2 S at 2.29 Å and 2 Se at 2.43 Å. At a charge of +3, with two unpaired electrons and 94% of the atoms' spin on one Ni and two Cu, it has 2 S at 2.23 Å and 2 Se at 2.37 Å, where Cu had 2 S at 2.29 Å and 2 Se at 2.43 Å.", "At a charge of +3, DD-RSH-CAM leaves a force of 0.9 eV/Å, net of any in the perfect cell, on an atom, so that state might gain up to some tenths of an eV by relaxing.", "These further numbers aren't settled. By DD-RSH-CAM's own states, at +3, +1, 0 and −1, (+1/0) lies 0.14 eV inside the conduction band."]}, "run_times": {"this_property": ["Our DFT code, r²SCAN DFPT permittivity and Born charges with their ground state (8 atoms, 245 k-points, further k-points of its own for the field's response): 65 s on 16 vCPUs (AMD EPYC).", "Our DFT code, RPA@r²SCAN dielectric matrix at one q-point with its ground state (8 atoms, 4 k-points, 713 empty bands, 150 eV screening cutoff): 19 s on 16 vCPUs (Intel Xeon).", "Our DFT code, DD-RSH-CAM single point (8 atoms, 5×5×5 k-mesh): 2.4 min on 16 vCPUs (Intel Xeon).", "Our DFT code, DD-RSH-CAM's screened stand-in single point with band energies (8 atoms, 5×5×5 k-mesh, bands at 2 k-points): 2.1 min on 16 vCPUs (Intel Xeon).", "Our DFT code, r²SCAN single point (8 atoms, 4×4×4 k-mesh): 10 s on 4 vCPUs (Intel Xeon).", "Our DFT code, HSE06 single point with band energies (8 atoms, 5×5×5 k-mesh, bands at 2 k-points): 1.7 min on 16 vCPUs (Intel Xeon).", "Our DFT code, r²SCAN single point with band energies (8 atoms, 5×5×5 k-mesh, bands at 4 k-points): 13 s on 4 vCPUs (Intel Xeon).", "Our DFT code, r²SCAN DFPT permittivity and Born charges with their ground state (8 atoms, 4×4×4 k-mesh): 14 min on 4 vCPUs (Intel Xeon).", "Our DFT code, r²SCAN DFPT Γ-point phonons with their ground state (8 atoms, 4×4×4 k-mesh): 67 s on 16 vCPUs (Intel Xeon).", "pydefect, finite-size charge corrections, 26 runs: 1 to 3 s each on 4 vCPUs, summing to 52 s.", "Its runs, timed or not, include those on the perfect crystal, and the semilocal search for the defect's structures."]}}